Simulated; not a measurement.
{"formula": "NbNi2Pt8", "space_group": "C2/m", "property": "plasma frequency and Fermi velocity", "method": {"name": "r²SCAN", "program": "The DFT code and BoltzTraP2 26.3.1", "known_error": "In our tests on 28 metals, its plasma frequencies missed the measured ones by 13% in the median and were mostly too high, most of all in the magnets Fe and FeSn, at 1.7 and 2.6 times the measured."}, "notes": ["BoltzTraP2 interpolated the bands from 16682 irreducible k-points. The sums over the Fermi surface are at 300 K, without spin–orbit coupling. The plasma frequency is Drude's, unscreened. All electrons are taken to have one mean free path λ, which isn't calculated. Correlations that make electrons heavier are left out.", "These are the figures of the magnetic order that is given, and can change much with that order.", "The remaining notes are on the crystal's structure and ground state.", "r²SCAN can give a metal moments that are too large, or that the real one lacks, and can choose the wrong order."], "caution": "The crystal's structure or ground state is in some doubt; see the notes after the results.", "values": {"plasma_frequency_eV": 3.1, "rms_fermi_velocity_1e5_m_per_s": 2.38, "resistivity_times_mean_free_path_1e-16_ohm_m2": 13.8, "lowest_plasma_frequency_eV": 2.79, "highest_plasma_frequency_eV": 3.28, "resistivity_times_mean_free_path_along_best_axis_1e-16_ohm_m2": 12.0, "resistivity_times_mean_free_path_along_worst_axis_1e-16_ohm_m2": 17.1, "spin_polarisation_of_current_percent": 7}, "structure": {"cell": {"a": 13.951, "b": 3.921, "c": 6.189, "beta": 106.46}, "sites": [["Nb", "2a", 0, 0, 0], ["Ni", "4i", 0.2772, 0, 0.3661], ["Pt", "4i", 0.0997, 0, 0.4511], ["Pt", "4i", 0.1828, 0, 0.9192], ["Pt", "4i", 0.3621, 0, 0.812], ["Pt", "4i", 0.4526, 0, 0.2747]], "relaxed_in": "r²SCAN", "starting_structure": "a calculated one from the Alexandria database"}, "ground_state": {"method": "r²SCAN", "program": "dft", "energy_above_hull_meV_per_atom": 47, "magnetic_order": "ferromagnetic", "kind_of_order_is_decided_in_this_method": false}, "notes_on_the_results": {"notes": ["The plasma frequency is 3.28 eV along b, 3.21 at 7° from c and 2.79 at 7° from the normal to the bc plane, with a root mean square of 3.10.", "The resistivity times λ is 12.0 × 10⁻¹⁶ Ω m² along b, 13.3 along c and 17.1 normal to the bc plane, with a harmonic mean of 13.8.", "The mean plasma frequency is 2.26 eV for the majority spin and 2.12 eV for the minority spin, which add in squares. In these sums the two spins have 0.38 and 0.58 states per eV and atom, with root-mean-square velocities of 2.76 and 2.09 × 10⁵ m/s. With one relaxation time, the current's spin polarisation is 7%, in favour of the majority spin.", "The remaining notes are on the crystal's structure and ground state.", "The magnetic order is undecided, since the lowest states are too close to rank with confidence."]}, "run_times": {"this_property": ["r²SCAN single point with band energies, 74 runs (11 atoms, 640 k-points, spin-polarised): from 31 s (bands at 409 k-points) to 2.9 min (bands at 428 k-points) on 16 vCPUs, summing to 89 min.", "BoltzTraP2, band interpolation and Boltzmann transport, 4 runs (11 atoms): from 5 s (18 bands, 128 irreducible k-points) to 40 s (19 bands, 2,740 irreducible k-points) on 4 vCPUs (Intel Xeon), summing to 60 s.", "BoltzTraP2, band interpolation and Boltzmann transport, 2 runs (11 atoms, 19 bands): 3.1 min (7,352 irreducible k-points) and 23 min (16,682 irreducible k-points) on 32 vCPUs (AMD EPYC).", "Together these used 38 vCPU-hours."]}}